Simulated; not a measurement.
{"formula": "NaMnI3", "space_group": "P2_1/m", "property": "refractive index and optical absorption", "method": {"name": "r²SCAN+U+rVV10 by independent particles, moved to HSE06's gap, without excitons, local fields, phonons or spin–orbit coupling", "program": "dft", "known_error": "We have no test on magnets, and in our tests on 54 other crystals with direct gaps over 1.2 eV, it missed the refractive index measured below the gap by 3% on average."}, "notes": ["In a magnet one shift for all transitions is crude, and those within an ion's own shell, which colour many such crystals, are missing. If p, d or f levels of I form a band edge, spin–orbit coupling mixes them, which can brighten a weak or forbidden transition, though not one that parity forbids, and can shrink the spread between polarisations.", "Spin–orbit coupling, which is left out, narrows the band gap by an estimated 0.23 eV, and may move the onsets by as much.", "The onsets share the error of HSE06's gap. We have no test on such magnets, and in our tests on 44 magnetic insulators of 3d metals HSE06 missed the measured gap by 0.7 eV on average.", "The remaining notes are on the crystal's structure and ground state.", "In our tests on five chlorides and bromides, the gap in r²SCAN with a U was up to 1.5 eV too narrow.", "With spin–orbit coupling a gap in r²SCAN+U+rVV10 is usually too narrow, so it needn't be nearer the real one than the gap without.", "r²SCAN+U+rVV10 can choose the wrong magnetic order, or give one to a crystal that really has none."], "caution": "The crystal's structure or ground state is in some doubt; see the notes after the results.", "values": {"refractive_index_at_long_wavelengths": 2.04, "electronic_permittivity": 4.17, "refractive_index_at_589_nm": 2.12, "refractive_index_at_589_nm_by_polarisation": {"at 31° from a": 2.09, "along b": 2.12, "at 44° from c": 2.14}, "birefringence_at_long_wavelengths": 0.045, "birefringence_at_589_nm": 0.054, "abbe_number": 20, "onset_of_direct_absorption_at_1_per_μm_eV": 4.06, "onset_above_band_gap_eV": 0.41, "onset_of_direct_absorption_at_10_per_μm_eV": 4.43, "direct_absorption_at_589_nm_per_μm": 0, "efficiency_of_an_ideal_solar_cell_0.5_μm_thick_by_direct_absorption_percent": 0.1}, "structure": {"cell": {"a": 7.603, "b": 4.278, "c": 10.696, "beta": 103.07}, "sites": [["Na", "2e", 0.2209, 0.25, 0.479], ["Mn", "2e", 0.3585, 0.25, 0.8424], ["I", "2e", -0.0007, 0.25, 0.6939], ["I", "2e", 0.5348, 0.25, 0.3256], ["I", "2e", 0.7262, 0.25, 0.9945]], "relaxed_in": "r²SCAN+U+rVV10 (U = 1.7 eV on Mn)", "starting_structure": "a calculated one from the Alexandria database"}, "ground_state": {"method": "r²SCAN+U+rVV10", "program": "dft", "energy_above_hull_meV_per_atom": 40, "magnetic_order": "antiferromagnetic"}, "notes_on_the_results": {"notes": ["Every transition is moved up by 0.50 eV, which makes the least direct gap 3.67 eV, as in HSE06. That is also its band gap, to within 0.02 eV.", "The transition across r²SCAN+U+rVV10's least direct gap is forbidden or nearly so: its Kane energy 2|p|²/m is under 0.01 eV. The first transition at that point whose mean Kane energy is 1 eV or more lies 0.61 eV higher.", "Direct absorption that is under 1 per μm, but can still matter in a thick piece, begins at the least direct gap of 3.67 eV.", "Some polarisation reaches 1 per μm at 3.90 eV, and at 4.15 eV all of them do, a spread of 0.25 eV. The first polarisation lies along b and the last at 36° from c, 90° apart. In between, the strongest absorption falls back to 1.5 per μm, at 4.00 eV.", "Up to 11 eV, the mean ε₂, smoothed by 0.1 eV, has a peak of 7.3 at 7.4 eV.", "The remaining notes are on the crystal's structure and ground state.", "The ground state's band edges weren't searched for again with spin–orbit coupling, so its gap with that may be too wide."]}, "run_times": {"this_property": ["HSE06 single point with band energies (20 atoms, 15 k-points, bands at 9 k-points, spin-polarised): 1.9 min on 32 vCPUs (Intel Xeon).", "PBEsol+U single point (20 atoms, 4 k-points, spin-polarised): 11 s on 4 vCPUs (Intel Xeon).", "HSE06 single point (20 atoms, 15 k-points, spin-polarised): 65 s on 32 vCPUs (Intel Xeon).", "r²SCAN+U+rVV10 single point with independent-particle optics (20 atoms, 60 k-points, 30-point k-mesh for the optics, 286 bands, k·p interpolation between the k-points, spin-polarised): 3.8 min on 16 vCPUs (Intel Xeon).", "r²SCAN+U+rVV10 single point with independent-particle optics (20 atoms, 60 k-points, 1 k-point for the optics, 67 empty bands, spin-polarised): 33 s on 16 vCPUs (AMD EPYC).", "Together these used 2.8 vCPU-hours."]}}